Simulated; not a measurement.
{"formula": "Rb3La2PaS6", "space_group": "C2/m", "property": "altermagnetism and spin splitting", "method": {"name": "r²SCAN+rVV10", "program": "dft", "known_error": "Its classing of a given order agreed with a second analysis for all 137 antiferromagnets in our tests, so it is as sure as the calculated order and structure."}, "notes": ["These values belong to the calculated collinear order, which may well not be the real one, and another order would have others.", "The values leave out spin–orbit coupling.", "The remaining notes are on the crystal's structure and ground state.", "Few compounds of Pa have been made, so a missing competing phase is likelier than usual.", "A partly filled 5f shell has several states in r²SCAN, and a calculation can end in one that is up to 0.1 eV per atom above the lowest, with another gap and another ranking of the magnetic orders.", "The moments on protactinium are the spins alone, without the orbital moment, which opposes the spin and is usually as large or larger. The real moments on protactinium, and their order, may be quite different, or they may vanish.", "r²SCAN puts the filled 5f levels of protactinium too high and the empty ones too low, which can close a gap.", "r²SCAN+rVV10 can give a metal moments that are too large, or that the real one lacks, and can choose the wrong order."], "values": {"is_altermagnet": false, "largest_spin_moment_within_a_sphere_μB": 1.11}, "structure": {"cell": {"a": 7.304, "b": 12.665, "c": 7.995, "beta": 107.76}, "sites": [["Rb", "2a", 0, 0, 0], ["Rb", "4g", 0, 0.3301, 0], ["La", "4h", 0, 0.1654, 0.5], ["Pa", "2d", 0, 0.5, 0.5], ["S", "4i", 0.2484, 0, 0.7027], ["S", "8j", 0.2264, 0.3394, 0.7006]], "relaxed_in": "r²SCAN+rVV10", "starting_structure": "a calculated one from the Alexandria database"}, "ground_state": {"method": "r²SCAN+rVV10", "program": "dft", "energy_above_hull_meV_per_atom": 33, "magnetic_order": "antiferromagnetic"}, "notes_on_the_results": {"notes": ["In the calculated order, spins are parallel out to 7.31 Å, and opposed in all of the Pa–Pa pairs at 8.00 Å and in all at 9.04 Å. The real crystal's pattern can be another.", "It isn't an altermagnet, since a translation takes one spin's atoms to the other's, which makes the two spins' bands the same at every k-point. None of the orders that were searched is one."]}}